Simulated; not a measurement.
{"formula": "Nb4SnGeC2", "space_group": "P-6m2", "property": "relaxed structure and formation energy", "method": {"name": "r²SCAN", "program": "dft", "known_error": "On alloys and other crystals with few anions or none in our tests, it missed measured formation enthalpies by 0.05 eV per atom and volumes by 1.5% on average. Its competing phases and elements may have used any of our builds. Put on one zero, their energies agreed within 0.13 meV per atom in nine of ten, but about one magnetic run in fifty ended in another state."}, "notes": ["A learned potential took the relaxation's first steps, and DFT finished it. No distortion of lower symmetry was looked for, except any that an order of spins or orbitals brings, so the crystal may be unstable against one.", "The values with spin–orbit coupling rest on a further run, with no atom moved. All the others leave it out.", "The hull is built from a list of measured and predicted phases of these elements, in the same method. Most of those were relaxed by a learned potential and then loosely by DFT, which in a few left the potential's cell as it was.", "In our tests the cohesive energies of 22 transition metals missed by 0.4 eV per atom on average, and a compound carries its elements' errors in proportion.", "The states at the Fermi level are averaged over about 0.1 eV.", "A label such as Nb1 counts that element's sites, in the structure's order.", "Our list of phases has no other structure of this formula, so none was compared.", "r²SCAN puts grey tin, the reference for Sn, about 0.1 eV per atom too far below white tin, the metal (against the real difference in Mehl et al., arXiv:2010.07168). So a metal's formation energy can be about 0.1 eV too high for each Sn atom, as our fit to measured intermetallics also finds, with a wide scatter. That changes its energy above the hull only where elemental Sn is a competing phase."], "structure": {"cell": {"a": 3.258, "c": 13.157}, "sites": [["Nb", "2g", 0, 0, 0.3507], ["Nb", "2h", "1/3", "2/3", 0.1752], ["Sn", "1a", 0, 0, 0], ["Ge", "1d", "1/3", "2/3", 0.5], ["C", "2i", "2/3", "1/3", 0.2621]], "relaxed_in": "r²SCAN", "before_relaxation": {"source": "a calculated one from the Open Quantum Materials Database", "space_group": "P-6m2", "cell": {"a": 3.259, "c": 13.346}, "sites": [["Nb", "2g", 0, 0, 0.3493], ["Nb", "2h", "1/3", "2/3", 0.1744], ["Sn", "1a", 0, 0, 0], ["Ge", "1d", "1/3", "2/3", 0.5], ["C", "2i", "2/3", "1/3", 0.2608]]}}, "values": {"formation_energy_eV_per_atom": -0.539, "energy_above_hull_meV_per_atom": 39, "cohesive_energy_eV_per_atom": 6.55, "band_gap_eV": 0.0, "states_at_fermi_level_per_eV_per_atom": 0.49, "unenhanced_sommerfeld_coefficient_mJ_per_K2_per_mol_of_atoms": 1.15, "density_g_per_cm3": 8.06, "volume_Å3_per_atom": 15.12, "magnetic_order": "none", "formation_energy_with_spin_orbit_eV_per_atom": -0.539, "band_gap_with_spin_orbit_eV": 0.0, "states_at_fermi_level_with_spin_orbit_per_eV_per_atom": 0.48, "dimensions_of_bonding": 3, "is_polar": false, "nearest_neighbours_Å": {"Nb–C": 2.2, "Nb–Ge": 2.72, "Nb–Sn": 2.98}, "neighbours": {"Nb1": "3 C at 2.21 Å, 3 Ge at 2.72 Å and 9 Nb (3 at 2.98 and 6 at 3.26 Å)", "Nb2": "3 C at 2.20 Å, 3 Sn at 2.98 Å and 9 Nb (3 at 2.98 and 6 at 3.26 Å)", "Sn": "6 Nb at 2.98 Å and 6 Sn at 3.26 Å [anticuboctahedron]", "Ge": "6 Nb at 2.72 Å [trigonal prism]", "C": "6 Nb (3 at 2.20 and 3 at 2.21 Å) [CNb₆ octahedron, angles 85 to 95°]"}, "shortest_distances_of_other_pairs_Å": {"Ge–Ge": 3.26}, "lowest_mixture_of_other_formulas": [{"formula": "Nb6C5", "space_group": "P3_112", "share_of_atoms": 0.412, "formation_energy_eV_per_atom": -0.702, "structure_is_by_analogy": true}, {"formula": "Nb3GeC", "space_group": "Cmcm", "share_of_atoms": 0.25, "formation_energy_eV_per_atom": -0.636, "structure_is_by_analogy": true}, {"formula": "Nb10Ge6C", "space_group": "P-31m", "share_of_atoms": 0.212, "formation_energy_eV_per_atom": -0.607, "structure_is_from": "the Materials Project"}, {"formula": "Sn", "share_of_atoms": 0.125}], "energy_above_that_mixture_meV_per_atom": 39}, "notes_on_the_results": {"notes": ["Through its 3 C, each Nb shares edges with 3 Nb, and corners with 9 Nb (Nb–C–Nb 95 to 179°). That count leaves out Sn and Ge.", "The formation energy is relative to bcc Nb, grey Sn, diamond Ge and graphite.", "No lower state came from starting with parallel or opposed spins."]}, "run_times": {"relaxation_and_ground_state": ["The learned potential PET-MAD, first guess at the structure, which DFT may not use (8 atoms): 11 s on 4 vCPUs (AMD EPYC).", "r²SCAN single point, 11 runs: from 7 s (8 atoms, 363 k-points, light settings) to 37 s (16 atoms, 242 k-points, spin-polarised, light settings) on 4 vCPUs (AMD EPYC), summing to 2.6 min.", "r²SCAN single point, 2 runs (16 atoms, spin-polarised, light settings): 15 s (216 k-points) and 31 s (288 k-points) on 16 vCPUs (AMD EPYC).", "r²SCAN relaxation (8 atoms, 432 k-points, 6 steps): 23 s on 4 vCPUs (AMD EPYC).", "r²SCAN single point with band energies (8 atoms, 432 k-points, bands at 150 k-points): 24 s on 4 vCPUs (AMD EPYC).", "r²SCAN single point with density of states (8 atoms, 243 k-points, 1,944-point k-mesh for the density of states): 20 s on 4 vCPUs (AMD EPYC).", "r²SCAN+SOC single point with density of states (8 atoms, 243 k-points, 1,944-point k-mesh for the density of states): 19 s on 16 vCPUs (AMD EPYC).", "Together these used 33 vCPU-minutes."]}}